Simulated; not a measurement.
{"formula": "SrAg1.5Rh0.5Ge2", "space_group": "I4/mmm", "property": "random alloy", "of": {"alloy": "Sr(Ag1-xRhx)2Ge2", "x": 0.25}, "method": {"name": "r²SCAN on a special quasirandom cell of 60 atoms, at 0 K and without the entropy of mixing", "program": "The DFT code, and icet 4.0 for the arrangement", "known_error": "We have no test on such alloys, and in our tests on eight alloys of two metals, the mixing energy missed the measured or fitted one by 17 meV per atom on average, and by 48 in Cu–Au."}, "notes": ["Neither end member was found to have moments, and the cell was calculated without spin.", "The distances are means over each shared site's 4 nearest atoms.", "The formation energy is relative to fcc Sr (ferromagnetic in r²SCAN, unlike the real metal; the moments lower that metal by about 8 meV per Sr atom), fcc Ag, fcc Rh and diamond Ge."], "values": {"mixing_energy_meV_per_atom": 46.6, "interaction_parameter_eV_per_shared_site": 0.621, "formation_energy_eV_per_atom": -0.438, "density_g_per_cm3": 7.1, "volume_Å3_per_atom": 20.85, "volume_above_vegards_law_percent": -0.1, "mean_nearest_neighbour_distances_Å": {"Ag–Ge": 2.66, "Rh–Ge": 2.48}}, "structure": {"cell": {"a": 4.452, "c": 10.522}, "sites": [["Sr", "2a", 0, 0, 0], [{"Ag": 0.75, "Rh": 0.25}, "4d", 0, 0.5, 0.25], ["Ge", "4e", 0, 0, 0.3795]], "relaxed_in": "r²SCAN", "starting_structure": "one between the relaxed SrAg2Ge2 and SrRh2Ge2, both begun in the structure of SrAg2Ge2, which is a measured one from the Crystallography Open Database"}, "ground_state": {"method": "r²SCAN", "program": "dft", "energy_above_hull_meV_per_atom": 47}, "notes_on_the_results": {"notes": ["The mixing energy takes the end members on their usual meshes, and would be 45.0 meV per atom with them on the cell's own k-points. In our tests on small cells of metals, the k-points left errors of up to 4 meV per atom in the mixing energy.", "The structure is the supercell's average, in SrAg2Ge2's symmetry, and the atoms lie up to 0.24 Å from its sites. A learned potential took the relaxation's first steps, and DFT finished it."]}, "run_times": {"this_property": ["r²SCAN single point, 5 runs (5 atoms): from 6 s (288 k-points, light settings) to 11 s (864 k-points) on 4 vCPUs (AMD EPYC), summing to 43 s.", "r²SCAN relaxation (5 atoms, 400 k-points, 5 steps): 12 s on 4 vCPUs (AMD EPYC).", "r²SCAN single point with band energies (5 atoms, 400 k-points, bands at 184 k-points): 13 s on 4 vCPUs (AMD EPYC).", "The learned potential PET-MAD, first guess at the structure, which DFT may not use (5 atoms): 8 s on 4 vCPUs (AMD EPYC).", "r²SCAN single point, 8 runs (5 atoms): from 7 s (100 k-points, spin-polarised) to 34 s (960 k-points) on 4 vCPUs (AMD EPYC), summing to 1.9 min.", "r²SCAN single point (60 atoms, 80 k-points): 4.0 min on 16 vCPUs (AMD EPYC).", "r²SCAN relaxation, 2 runs (5 atoms, 6 steps): 8 s (147 k-points) and 10 s (400 k-points) on 4 vCPUs (AMD EPYC).", "r²SCAN relaxation (60 atoms, 36 k-points, 4 steps): 3.2 min on 16 vCPUs (AMD EPYC).", "r²SCAN single point with band energies (5 atoms, 512 k-points, bands at 187 k-points): 14 s on 4 vCPUs (AMD EPYC).", "The learned potential PET-MAD, relaxations of the shaken end members, with the choice of their supercell (60 atoms): 29 s on 4 vCPUs (AMD EPYC).", "icet and the learned potential PET-MAD, search for a special quasirandom structure, and its relaxation to start DFT from (60 atoms): 41 s on 4 vCPUs (AMD EPYC).", "Together these used 2.3 vCPU-hours.", "Its runs, timed or not, include those on its pure end members."]}}